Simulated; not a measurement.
{"formula": "Cs5Ga3Se7", "space_group": "C2/m", "property": "refractive index and optical absorption", "method": {"name": "r²SCAN+rVV10 by independent particles, moved to HSE06's gap, without excitons, local fields, phonons or spin–orbit coupling", "program": "dft", "known_error": "In our tests on 54 crystals with direct gaps over 1.2 eV, it missed the refractive index measured below the gap by 3% on average, while Abbe numbers were about a quarter too high, and absorption near the edge was often only half the measured."}, "notes": ["The onsets share the error of HSE06's gap. In our tests on 150 semiconductors to which it gave 1 to 4 eV, HSE06 missed the measured gap by 0.3 eV on average, and was up to about 1 eV too narrow in ionic ones.", "Coordinates of k are in the reciprocal axes of the conventional cell.", "The remaining notes are on the crystal's structure and ground state.", "The gap in r²SCAN+rVV10 is typically 20 to 30% too narrow, by our tests."], "structure": {"cell": {"a": 18.158, "b": 12.712, "c": 9.69, "beta": 108.6}, "sites": [["Cs", "4g", 0, 0.1478, 0], ["Cs", "4h", 0, 0.2866, 0.5], ["Cs", "4i", 0.4233, 0, 0.8066], ["Cs", "8j", 0.2321, 0.2052, 0.7814], ["Ga", "4i", 0.0717, 0, 0.4418], ["Ga", "4i", 0.2132, 0, 0.3158], ["Ga", "4i", 0.3479, 0, 0.1642], ["Se", "4i", 0.0663, 0, 0.6884], ["Se", "4i", 0.2031, 0, 0.0635], ["Se", "4i", 0.3517, 0, 0.4243], ["Se", "8j", 0.0968, 0.3454, 0.8944], ["Se", "8j", 0.1438, 0.1448, 0.3849]], "relaxed_in": "r²SCAN+rVV10", "starting_structure": "a measured one from the Crystallography Open Database"}, "values": {"refractive_index_at_long_wavelengths": 2.07, "electronic_permittivity": 4.3, "refractive_index_at_589_nm": 2.16, "refractive_index_at_589_nm_by_polarisation": {"at 40° from c": 2.12, "along b": 2.13, "at 22° from a": 2.23}, "birefringence_at_long_wavelengths": 0.103, "birefringence_at_589_nm": 0.116, "abbe_number": 16, "onset_of_direct_absorption_at_1_per_μm_eV": 3.6, "onset_above_band_gap_eV": 0.34, "onset_of_direct_absorption_at_10_per_μm_eV": 4.15, "direct_absorption_at_589_nm_per_μm": 0, "efficiency_of_an_ideal_solar_cell_0.5_μm_thick_by_direct_absorption_percent": 1.0}, "ground_state": {"method": "r²SCAN+rVV10", "program": "dft", "energy_above_hull_meV_per_atom": 7, "magnetic_order": "none"}, "notes_on_the_results": {"notes": ["Every transition is moved up by 0.63 eV, which makes the least direct gap 3.26 eV, as in HSE06. That is also its band gap, to within 0.02 eV.", "The transition across r²SCAN+rVV10's least direct gap, at a point near k = (0.04, 0, 0.35), is weak: its Kane energy 2|p|²/m is 0.01 eV, as a mean over polarisations. The first transition at that point whose mean Kane energy is 1 eV or more lies 1.02 eV higher.", "Direct absorption that is under 1 per μm, but can still matter in a thick piece, begins at the least direct gap of 3.26 eV.", "The polarisations' onsets lie close together: their spread, from where one reaches 1 per μm to where all do, is 0.03 eV.", "Up to 10 eV, the mean ε₂, smoothed by 0.1 eV, has a peak of 7.7 at 6.0 eV."]}, "run_times": {"this_property": ["HSE06 single point with band energies (30 atoms, 9 k-points, bands at 6 k-points): 77 s on 32 vCPUs (AMD EPYC).", "r²SCAN+rVV10 single point with independent-particle optics (30 atoms, 24 k-points, 12-point k-mesh for the optics, 376 bands, k·p interpolation between the k-points): 95 s on 16 vCPUs (AMD EPYC).", "r²SCAN+rVV10 single point with independent-particle optics (30 atoms, 24 k-points, 1 k-point for the optics, 72 empty bands): 46 s on 16 vCPUs (AMD EPYC).", "Together these used 79 vCPU-minutes."]}}